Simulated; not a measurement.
{"material": "amorphous SiO₂/largely crystalline HfO₂ with an oxide layer of 75% Sr and 25% Tc", "family": "dipole layers between amorphous silica and largely crystalline hafnia", "design": {"dopant": "Tc", "codopant": "Sr", "share": 75}, "added_cations_1e14_per_cm2": {"Sr": 5.44, "Tc": 1.81}, "method": "Learned potentials made this structure. NEP89 quenched the two films, and PET-MAD relaxed them, and then, with every mass set to 25 u, melted the middle of the stack at 5000 K, held it at 3200 K for 4.5 ps, cooled it to 1400 K in 9 ps and then to 100 K, and relaxed it. r²SCAN at 500 eV (PAW, Γ point, dipole correction) then relaxed it for up to 12 steps, towards 0.12 eV/Å. Atoms tagged 0 stayed where the potentials put them, and those tagged 2 moved as one body. The undoped stacks' and crystalline oxides' values were calculated beforehand in the DFT code, with the same PAW files. A threshold shift is the vacuum step of a blank, which is the same stack with a layer of HfO₂, less this stack's. In trials with Tc alone, no chain of bonds joined the silica to the hafnia in 8 of 11 cells. The shift of such a cell is that of two separate faces with the oxide between them, and not of a bonded gate stack.", "check_against_measurements": "This method missed its check: for six elements, differences between mean shifts were 0.32 V off, where 0.25 was allowed and predicting no change gives 0.44. That supports a large change's direction, and not its size. The other quantities are unchecked. Measured with Sr alone, in other stacks: the most negative of five caps of unknown dose (Kirsch et al., Applied Physics Letters, 2008), whose shifts were 0.25 to 0.6 V in size (Sivasubramani et al., VLSI Symposium 2007). No measured shift was compared for Tc.", "limits": "There is no silicon channel, gate metal or fixed charge, and the layer was put at the interface by hand. The potentials have no explicit long-range electrostatics. PET-MAD's energies favour large dipoles more than r²SCAN's do, so it probably exaggerates differences between layers. The slab's free faces can set its gap. The melt's height is fixed by an assumed volume for each oxide, which the added thickness mostly repeats.", "note": "This is one small glass. Its step scatters from glass to glass by 0.6 to 1.2 V, depending on the layer, so only the mean of many is a prediction. A state's shares are as the DFT code divides it among the atoms, and another division would give other shares.", "zero_of_the_shifts": "The blank only adds HfO₂ to HfO₂, which should shift nothing, yet its vacuum step lies 0.26 ± 0.05 V from that of the stack with no layer, for an unknown cause. So the zero of these shifts is unsure by about that much, and those from the blank were mostly more negative than the measured ones.", "threshold_shift_of_all_cells_V": {"mean": -0.883, "standard_error": 0.09, "cells": 110, "mean_from_the_stack_with_no_layer": -0.602}, "r2SCAN": {"vacuum_step_hafnia_less_silica_eV": 0.121, "slab_gap_eV": 0.683, "highest_filled_state_shares": {"O": 0.95, "Si": 0.0, "Hf": 0.04, "Sr": 0.01, "Tc": 0.0}, "lowest_empty_state_shares": {"O": 0.49, "Si": 0.01, "Hf": 0.0, "Sr": 0.01, "Tc": 0.49}, "threshold_shift_V": -1.816, "largest_force_left_eV_per_angstrom": 0.105, "dopants": {"Sr": {"effective_coordination_number": 5.45, "oxygen_bond_angstrom": 2.516, "share_of_its_oxygens_on_Si": 0.45, "share_of_its_oxygens_on_Hf": 0.52}, "Tc": {"effective_coordination_number": 3.98, "oxygen_bond_angstrom": 1.712, "share_of_its_oxygens_on_Si": 0.12, "share_of_its_oxygens_on_Hf": 0.25}}, "Si_O_Si_bridges": 43, "oxygens_on_one_Si": 11, "O_O_bonds": 0}, "structure_from_the_learned_potentials": {"cell_angstrom": [10.5, 10.5, 30.0], "elements": "O O O O O Si Si O O O O O O O Si O O Si O O O Si Si Si Si O O Si O O O Si O Si O O O O O O O Si O O O Si O Si O O Si Si O O Si O Si O O Si Si O O O Si O Si O O Si O Si O O O O Hf Hf O Hf Hf O O O O O O O O Hf O O Hf Hf O Hf O Hf Hf O O O Hf O Hf Hf O Hf O Hf O O O O Hf O Hf Hf O Hf O Hf O Hf O O O O O O O O O O O O O O O Hf Hf Hf O O O Sr O O Sr Sr O Sr Tc O Sr Sr O O O O O O O O Tc", "tags": "000100001100000111100001011101001111100100100110101111101101001110011110211212212211111222212122211111211222112122121222111211122212112221212112111111111111111111111", "positions_angstrom": [[8.595, 2.858, 5.268], [7.49, 2.323, 7.578], [4.572, 2.184, 7.863], [4.471, 9.858, 13.473], [8.938, 7.068, 8.52], [7.246, 3.088, 6.169], [4.482, 1.883, 6.273], [7.182, 4.684, 6.452], [7.141, 2.987, 14.65], [5.391, 2.445, 10.31], [0.291, 10.341, 7.933], [3.583, 8.041, 5.816], [9.866, 8.601, 6.226], [5.073, 6.066, 6.38], [10.054, 2.414, 5.87], [10.128, 4.7, 11.577], [1.949, 7.286, 11.194], [4.798, 1.412, 9.312], [5.441, 10.388, 8.949], [5.875, 2.416, 5.589], [7.478, 7.368, 6.418], [3.532, 6.531, 6.42], [8.811, 2.454, 8.5], [5.71, 0.224, 13.945], [6.568, 6.095, 6.955], [8.805, 3.639, 9.556], [2.774, 5.06, 15.14], [6.102, 2.51, 15.853], [2.935, 6.519, 7.941], [3.514, 5.436, 10.058], [10.207, 0.818, 5.532], [3.209, 9.513, 6.404], [4.36, 6.533, 12.248], [9.081, 8.453, 11.271], [3.2, 3.318, 12.985], [6.325, 1.316, 12.862], [8.983, 1.133, 9.417], [2.65, 5.409, 5.606], [6.499, 6.269, 8.576], [3.436, 0.512, 10.023], [4.184, 0.282, 6.028], [2.167, 3.931, 6.148], [0.982, 5.537, 9.703], [8.343, 9.506, 8.045], [10.048, 2.59, 7.48], [7.715, 6.695, 9.583], [1.49, 5.547, 12.708], [9.527, 10.202, 8.942], [7.694, 5.497, 10.723], [0.786, 3.398, 5.444], [3.523, 6.882, 10.946], [4.03, 7.933, 17.732], [9.961, 9.408, 10.281], [4.069, 8.309, 10.27], [0.654, 6.052, 11.261], [2.064, 4.099, 7.782], [4.031, 9.628, 9.314], [4.204, 6.456, 17.045], [1.741, 9.798, 5.808], [8.718, 4.242, 11.037], [8.673, 8.107, 7.25], [3.147, 9.31, 8.006], [9.984, 7.157, 11.534], [7.027, 9.846, 14.433], [8.619, 10.023, 14.034], [3.262, 2.797, 5.743], [2.335, 5.307, 8.853], [7.68, 8.014, 10.545], [8.83, 1.136, 13.651], [7.637, 2.186, 13.315], [8.824, 9.24, 12.624], [0.245, 10.005, 6.342], [3.988, 2.763, 24.665], [5.094, 2.797, 21.026], [5.093, 6.211, 21.036], [1.547, 2.762, 24.726], [1.147, 9.833, 19.183], [2.696, 4.512, 24.3], [9.196, 8.011, 22.711], [3.905, 8.063, 20.63], [0.108, 6.261, 23.201], [9.237, 9.767, 24.662], [2.602, 6.405, 20.674], [0.009, 6.252, 21.051], [1.94, 8.407, 14.448], [2.152, 2.954, 17.214], [2.711, 8.038, 18.715], [9.236, 2.766, 24.664], [6.795, 2.764, 24.719], [2.695, 1.011, 24.299], [6.476, 1.014, 22.9], [7.398, 1.38, 19.99], [7.942, 4.513, 24.293], [3.732, 4.621, 20.59], [1.547, 9.76, 24.724], [0.11, 2.763, 23.195], [9.199, 1.02, 22.708], [1.242, 2.787, 19.086], [3.762, 0.94, 20.542], [8.182, 9.51, 19.945], [1.254, 9.706, 17.129], [4.831, 4.253, 18.777], [2.696, 8.01, 24.301], [7.942, 3.295, 12.142], [1.158, 6.344, 19.114], [5.358, 6.264, 23.191], [6.472, 4.514, 22.902], [7.943, 8.013, 24.293], [8.07, 6.435, 20.413], [6.192, 2.67, 19.203], [3.948, 1.014, 22.714], [0.004, 8.064, 19.096], [6.796, 6.264, 24.717], [3.989, 9.766, 24.671], [9.198, 8.011, 20.635], [3.947, 8.018, 22.714], [3.49, 4.473, 17.164], [7.945, 1.014, 24.291], [1.224, 1.013, 22.91], [0.111, 9.761, 23.195], [6.79, 2.132, 17.241], [9.143, 0.86, 20.58], [10.465, 9.789, 21.094], [5.358, 2.763, 23.192], [5.325, 1.149, 15.264], [10.471, 4.574, 19.017], [2.35, 0.979, 18.984], [1.222, 4.514, 22.914], [1.549, 6.261, 24.732], [3.992, 6.264, 24.668], [2.534, 2.853, 20.633], [6.797, 9.764, 24.719], [6.796, 6.628, 14.486], [2.452, 4.745, 18.901], [9.193, 4.519, 22.709], [3.945, 4.518, 22.711], [9.237, 6.263, 24.673], [5.056, 9.797, 21.109], [1.224, 8.008, 22.912], [0.676, 8.276, 15.908], [5.358, 9.764, 23.196], [9.166, 4.648, 20.556], [4.86, 1.091, 18.869], [6.474, 8.015, 22.902], [7.754, 5.13, 16.608], [5.335, 4.262, 11.654], [0.756, 3.294, 14.293], [9.614, 9.477, 15.133], [6.478, 6.066, 18.805], [6.622, 10.032, 18.255], [5.156, 8.092, 18.927], [2.324, 9.57, 12.375], [7.936, 6.594, 15.77], [7.604, 4.039, 19.536], [3.182, 0.744, 16.709], [4.284, 7.545, 14.585], [7.531, 7.796, 16.939], [10.388, 1.052, 19.015], [1.132, 6.689, 17.071], [4.904, 3.561, 16.065], [10.124, 2.765, 20.998], [9.549, 6.76, 15.185], [2.582, 9.669, 20.665], [4.306, 9.05, 16.633], [2.02, 4.264, 13.793]]}, "structure_after_r2SCAN": {"cell_angstrom": [10.5, 10.5, 30.0], "elements": "O O O O O Si Si O O O O O O O Si O O Si O O O Si Si Si Si O O Si O O O Si O Si O O O O O O O Si O O O Si O Si O O Si Si O O Si O Si O O Si Si O O O Si O Si O O Si O Si O O O O Hf Hf O Hf Hf O O O O O O O O Hf O O Hf Hf O Hf O Hf Hf O O O Hf O Hf Hf O Hf O Hf O O O O Hf O Hf Hf O Hf O Hf O Hf O O O O O O O O O O O O O O O Hf Hf Hf O O O Sr O O Sr Sr O Sr Tc O Sr Sr O O O O O O O O Tc", "tags": "000100001100000111100001011101001111100100100110101111101101001110011110211212212211111222212122211111211222112122121222111211122212112221212112111111111111111111111", "positions_angstrom": [[8.595, 2.858, 5.268], [7.49, 2.323, 7.578], [4.572, 2.184, 7.863], [4.556, 9.999, 13.361], [8.938, 7.068, 8.52], [7.246, 3.088, 6.169], [4.482, 1.883, 6.273], [7.182, 4.684, 6.452], [7.212, 3.165, 14.425], [5.414, 2.463, 10.292], [0.291, 10.341, 7.933], [3.583, 8.041, 5.816], [9.866, 8.601, 6.226], [5.073, 6.066, 6.38], [10.054, 2.414, 5.87], [10.171, 4.751, 11.522], [1.981, 7.32, 11.145], [4.816, 1.421, 9.311], [5.465, 10.401, 8.927], [5.875, 2.416, 5.589], [7.478, 7.368, 6.418], [3.532, 6.531, 6.42], [8.811, 2.454, 8.5], [5.784, 0.359, 13.867], [6.568, 6.095, 6.955], [8.844, 3.705, 9.469], [2.854, 5.275, 15.004], [6.194, 2.753, 15.665], [2.935, 6.519, 7.941], [3.501, 5.419, 10.052], [10.207, 0.818, 5.532], [3.209, 9.513, 6.404], [4.414, 6.534, 12.19], [9.085, 8.477, 11.283], [3.379, 3.376, 12.998], [6.433, 1.364, 12.729], [8.992, 1.142, 9.42], [2.65, 5.409, 5.606], [6.499, 6.269, 8.576], [3.464, 0.519, 10.0], [4.184, 0.282, 6.028], [2.167, 3.931, 6.148], [0.97, 5.603, 9.647], [8.343, 9.506, 8.045], [10.048, 2.59, 7.48], [7.713, 6.726, 9.578], [1.591, 5.515, 12.579], [9.527, 10.202, 8.942], [7.729, 5.529, 10.697], [0.786, 3.398, 5.444], [3.548, 6.886, 10.912], [4.232, 8.21, 17.533], [9.963, 9.412, 10.27], [4.112, 8.308, 10.23], [0.68, 6.11, 11.211], [2.064, 4.099, 7.782], [4.063, 9.634, 9.294], [4.387, 6.728, 16.842], [1.741, 9.798, 5.808], [8.776, 4.292, 10.955], [8.673, 8.107, 7.25], [3.147, 9.31, 8.006], [10.012, 7.198, 11.547], [7.082, 9.994, 14.425], [8.67, 10.126, 14.001], [3.262, 2.797, 5.743], [2.335, 5.307, 8.853], [7.686, 8.037, 10.542], [8.913, 1.218, 13.573], [7.724, 2.246, 13.188], [8.815, 9.287, 12.611], [0.245, 10.005, 6.342], [4.246, 3.069, 24.461], [5.346, 3.101, 20.815], [5.347, 6.506, 20.814], [1.804, 3.068, 24.522], [1.357, 10.115, 19.009], [2.953, 4.818, 24.096], [9.454, 8.318, 22.507], [4.159, 8.36, 20.435], [0.365, 6.567, 22.997], [9.494, 10.073, 24.457], [2.849, 6.701, 20.508], [0.248, 6.557, 20.845], [2.05, 8.526, 14.305], [2.331, 3.242, 17.049], [2.93, 8.311, 18.529], [9.494, 3.072, 24.46], [7.052, 3.07, 24.514], [2.952, 1.318, 24.095], [6.733, 1.32, 22.696], [7.62, 1.646, 19.751], [8.199, 4.82, 24.088], [3.98, 4.914, 20.417], [1.804, 10.066, 24.52], [0.367, 3.07, 22.991], [9.456, 1.326, 22.504], [1.426, 3.071, 18.966], [3.977, 1.226, 20.362], [8.432, 9.806, 19.731], [1.462, 9.955, 16.936], [5.05, 4.536, 18.563], [2.953, 8.317, 24.097], [8.025, 3.294, 11.984], [1.392, 6.626, 18.982], [5.615, 6.57, 22.987], [6.729, 4.82, 22.697], [8.2, 8.319, 24.089], [8.32, 6.731, 20.172], [6.41, 2.954, 19.012], [4.206, 1.32, 22.51], [0.222, 8.341, 18.869], [7.053, 6.57, 24.513], [4.246, 10.072, 24.467], [9.428, 8.308, 20.435], [4.204, 8.324, 22.51], [3.662, 4.749, 17.033], [8.202, 1.32, 24.087], [1.481, 1.319, 22.706], [0.368, 10.068, 22.99], [6.94, 2.4, 17.021], [9.361, 1.153, 20.378], [10.702, 10.088, 20.876], [5.615, 3.07, 22.988], [5.401, 1.383, 15.102], [10.689, 4.873, 18.832], [2.536, 1.274, 18.832], [1.479, 4.82, 22.71], [1.806, 6.567, 24.528], [4.249, 6.57, 24.464], [2.775, 3.136, 20.474], [7.054, 10.071, 24.515], [6.978, 6.824, 14.253], [2.665, 5.009, 18.768], [9.45, 4.826, 22.505], [4.202, 4.824, 22.507], [9.494, 6.569, 24.468], [5.301, 10.091, 20.889], [1.481, 8.314, 22.708], [0.84, 8.466, 15.815], [5.615, 10.071, 22.991], [9.385, 4.947, 20.359], [5.051, 1.383, 18.67], [6.731, 8.321, 22.698], [7.846, 5.287, 16.384], [5.43, 4.276, 11.674], [0.97, 3.329, 14.302], [9.68, 9.594, 15.087], [6.695, 6.348, 18.617], [6.828, 10.318, 18.086], [5.381, 8.376, 18.697], [2.412, 9.678, 12.292], [8.089, 6.752, 15.564], [7.826, 4.317, 19.348], [3.354, 1.022, 16.597], [4.454, 7.727, 14.46], [7.7, 7.963, 16.73], [10.587, 1.332, 18.803], [1.373, 6.883, 16.903], [5.018, 3.833, 15.824], [10.391, 3.058, 20.767], [9.725, 6.882, 15.037], [2.814, 9.947, 20.468], [4.471, 9.316, 16.414], [2.173, 4.337, 13.737]]}, "run_times": ["melt and quench of 2 cells with the learned potential PET-MAD, 64 runs (165 atoms): 2,570 to 5,866 s each on 4 vCPUs (AMD EPYC, Intel Xeon).", "r²SCAN relaxation, 127 runs (165 atoms): 171 to 1,228 s each on 16 vCPUs (AMD EPYC, Intel Xeon).", "HSE06 single point, 4 runs (165 atoms): 699 to 2,235 s each on 16 vCPUs (AMD EPYC, Intel Xeon)."]}